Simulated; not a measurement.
{"formula": "Ba2GeO4", "space_group": "P2_1/c", "property": "elastic stiffness", "method": {"name": "r²SCAN, from the stresses under strains of about 1% with the atoms relaxed, at 0 K", "program": "dft", "known_error": "In our tests of r²SCAN on semiconductors and insulators without moments, the bulk modulus was typically 6% from the measured one (167 crystals), and the shear modulus 4%, mostly too high (57)."}, "notes": ["The constants are the independent ones, in Voigt's notation, with x along a and y in the plane of a and b.", "The first three moduli are a polycrystal's, as Hill's means of Reuss's and Voigt's bounds, and they give the sound speeds and the Debye temperature. The hydrostatic bulk modulus is a single crystal's, in the limit of zero pressure. The minimum conductivity is Cahill's estimate of what vibrations alone would carry in the same solid fully disordered, at high temperature, and isn't the crystal's.", "An elastically stable crystal can still have unstable vibrations.", "The remaining notes are on the crystal's structure and ground state.", "The gap in r²SCAN is typically 20 to 30% too narrow, by our tests."], "structure": {"cell": {"a": 6.01, "b": 7.61, "c": 11.832, "beta": 118.13}, "sites": [["Ba", "4e", 0.0355, -0.0012, 0.3028], ["Ba", "4e", 0.3192, 0.658, 0.5793], ["Ge", "4e", 0.336, 0.2209, 0.5805], ["O", "4e", 0.1459, 0.1805, 0.1399], ["O", "4e", 0.231, 0.1826, 0.9269], ["O", "4e", 0.299, 0.5074, 0.073], ["O", "4e", 0.3457, 0.7222, 0.3249]], "relaxed_in": "r²SCAN", "starting_structure": "a calculated one from the Alexandria database"}, "values": {"bulk_modulus_GPa": 69.6, "shear_modulus_GPa": 33.6, "young_modulus_GPa": 86.8, "poisson_ratio": 0.29, "elastically_stable": true, "elastic_constants_GPa": {"C11": 101, "C12": 42.1, "C13": 45.6, "C22": 151, "C23": 48.0, "C33": 117, "C44": 34.6, "C55": 24.2, "C66": 37.5, "C15": -10.0, "C25": -3.2, "C35": -0.6, "C46": -3.3}, "density_g_per_cm3": 5.72, "hydrostatic_bulk_modulus_GPa": 68.1, "bulk_modulus_bounds_GPa": [68.1, 71.1], "shear_modulus_bounds_GPa": [32.4, 34.8], "universal_anisotropy_index": 0.42, "bulk_over_shear_modulus": 2.07, "young_moduli_along_x_y_z_GPa": [75.4, 124, 89.8], "linear_compressibilities_along_x_y_z_per_TPa": [6.79, 3.37, 4.52], "longitudinal_sound_speed_km_per_s": 4.47, "transverse_sound_speed_km_per_s": 2.42, "mean_sound_speed_km_per_s": 2.7, "debye_temperature_K": 313, "minimum_lattice_thermal_conductivity_W_per_m_K": 0.78}, "measured": ["Measured on Ba2GeO4 (orthorhombic, Pnma): density 5.71 g/cm³."], "ground_state": {"method": "r²SCAN", "program": "dft", "energy_above_hull_meV_per_atom": 0, "magnetic_order": "none"}, "run_times": {"this_property": ["r²SCAN relaxation in a fixed cell for the elastic constants, 9 runs (28 atoms, 40 k-points): from 13 s (2 steps) to 40 s (4 steps) on 16 vCPUs (AMD EPYC), summing to 4.0 min."]}}